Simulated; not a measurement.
{"material": "amorphous Hf₈₇Zr₁₃ oxide", "nominal_atomic_percent": {"Hf": 29.0, "O": 66.67, "Zr": 4.33}, "how_its_cells_were_made": "The learned potential PET-MAD-S 1.6 cooled 6 melts of about 100 atoms (starting temperature 4300 to 4500 K) at 95 to 290 K/ps, with its pressure corrected to DFT's, to 45% of their starting temperature, and then to 300 K in a few ps. VASP, in r²SCAN+rVV10 without spin, then relaxed each glass's atoms and volume at 0 K. Springs kept the hot anions from pairing. So fast a quench leaves more disorder than a real glass has, and the composition may really crystallise or unmix.", "cells": 6, "density": {"method": "The volume that VASP's r²SCAN+rVV10 gave after the learned potential's quench.", "known_error": "It was 4% from the measured density (root mean square) in 45 oxide glasses and dense films.", "g_per_cm3": 8.92}, "thermal_conductivity": {"method": "Calculated by the harmonic theory of Allen and Feldman, in r²SCAN+rVV10 without spin, by our plane-wave PAW DFT code. That relaxed each cell's atoms again at its volume, to 0.003 eV/Å, and found its force constants by perturbation theory, at 500 eV and Γ. They were interpolated to 4×4×4 wavevectors, with the long-ranged forces of the Born charges. A mode's diffusivity sums its couplings to the others by the heat flux, and we gave that sum's delta function a Gaussian's standard deviation of 1.1 to 1.2 meV, which is four spacings of the lower half of the modes. The modes have Bose–Einstein statistics, and the structure is frozen at every temperature. Anharmonicity, the long free paths of sound waves, any electrons' heat and a film's interfaces are left out.", "known_error": "It usually reads low, and it failed its check on films. For about 55 bulk oxide glasses at room temperature, it gave a median 0.8 of the measured value, and 0.65 to 1.1 for eight in ten. About a quarter of those were measured as diffusivities, which we multiplied by our own heat capacities. For 19 oxide and nitride films the median was 0.8 too, but that range was 0.5 to 1.6, and it predicted the changes between one laboratory's films no better than assuming none. In–Zn and In–Ga–Zn oxides read 0.45 to 0.75, and no oxide of Hf or Zr could be checked. Other temperatures are nearly unchecked, and the cold values can be much lower still, as Si₃N₄'s was at 100 K.", "numerical_tests": "In tests on three to fourteen oxide cells each, other k-points, a higher cutoff or HSE06 moved the value at 300 K by under 2%. Twice the atoms moved Al₂O₃'s by 2%, and SiO₂'s by −1 ± 8%. VASP's force constants, with our own sum, agreed within 3% in two cells.", "cautions": ["Some of these results are doubtful; see the notes after them."], "at_300_k_w_per_m_k": 0.867, "its_standard_error_over_the_cells": 0.03, "by_cell_at_300_k_w_per_m_k": {"1": 0.815, "2": 0.827, "3": 0.948, "4": 0.952, "5": 0.806, "6": 0.858}, "thermal_diffusivity_at_300_k_mm2_per_s": 0.341, "by_temperature_w_per_m_k": {"100 K": 0.417, "150 K": 0.582, "200 K": 0.709, "250 K": 0.801, "300 K": 0.867, "400 K": 0.951, "500 K": 0.997, "600 K": 1.03}, "notes_on_the_results": {"cautions": ["In cell 1, some interpolated modes away from Γ are imaginary, and are left out."]}}, "minimum_thermal_conductivity": {"method": "Cahill and Pohl's formula, for comparison, with the speeds of sound from Voigt's averages of VASP's r²SCAN+rVV10 elastic constants. For those a learned potential proposed how the ions follow a strain.", "known_error": "For about 75 oxides and nitrides, the value at 300 K was a median 1.0 times the measured one, and 0.7 to 1.6 for eight in ten. Such cells' Young's moduli average about a fifth under the measured ones, so the speeds are probably a tenth low.", "longitudinal_and_transverse_speeds_km_per_s": [4.83, 2.52], "at_300_k_w_per_m_k": 0.92, "at_high_temperature_w_per_m_k": 1.0}, "thermodynamics": {"method": "Our harmonic sums over the same r²SCAN+rVV10 modes of our DFT code, at constant volume.", "known_error": "They weren't checked against measurements. They leave out anharmonicity, expansion, the glass transition and the configurational entropy.", "heat_capacity_j_per_g_k": {"100 K": 0.119, "150 K": 0.178, "200 K": 0.225, "250 K": 0.259, "300 K": 0.285, "400 K": 0.317, "500 K": 0.336, "600 K": 0.347}, "vibrational_entropy_at_300_k_j_per_k_and_mole_of_atoms": 20.1, "zero_point_energy_mev_per_atom": 67.6}, "vibrations": {"method": "Our sums over the same harmonic r²SCAN+rVV10 modes and Allen–Feldman diffusivities of our DFT code, with the cells pooled. A participation ratio is 1 where all atoms share a mode's energy equally.", "known_error": "They weren't checked against measurements. In four cells of various glasses, VASP's wavenumbers agreed within about 5 cm⁻¹ (root mean square). So small a cell describes the lowest band poorly, and overstates a localised mode's participation ratio.", "columns": ["per cent of the modes", "their mean diffusivity in mm²/s", "per cent of the conductivity at 300 K", "their mean participation ratio at Γ", "per cent of the infrared intensity at Γ, by the Born charges of every cell"], "by_wavenumber_per_cm": {"0 to 50": [1.7, 0.803, 5.3, 0.17, 0.1], "50 to 100": [7.7, 0.475, 14.1, 0.24, 0.7], "100 to 150": [10.4, 0.393, 15.4, 0.26, 1.4], "150 to 200": [9.0, 0.347, 11.4, 0.33, 2.6], "200 to 250": [8.2, 0.262, 7.6, 0.35, 6.4], "250 to 300": [7.2, 0.267, 6.5, 0.36, 12.4], "300 to 350": [6.6, 0.302, 6.3, 0.34, 16.1], "350 to 400": [6.9, 0.324, 6.7, 0.34, 15.5], "400 to 450": [7.1, 0.334, 6.6, 0.34, 10.7], "450 to 500": [7.0, 0.306, 5.5, 0.33, 9.8], "500 to 550": [6.8, 0.291, 4.6, 0.31, 7.2], "550 to 600": [5.7, 0.297, 3.6, 0.3, 6.1], "600 to 650": [4.1, 0.293, 2.3, 0.28, 3.7], "650 to 700": [3.3, 0.314, 1.8, 0.28, 2.4], "700 to 750": [3.5, 0.277, 1.5, 0.25, 1.9], "750 to 800": [3.0, 0.177, 0.7, 0.16, 1.5], "800 to 850": [1.4, 0.11, 0.2, 0.08, 0.9], "850 to 900": [0.3, 0.086, 0.0, 0.05, 0.5], "900 to 950": [0.1, 0.069, 0.0, 0.03, 0.1]}}, "dielectric_response": {"method": "Perturbation theory in r²SCAN+rVV10 by our DFT code, on a shifted 2×2×2 mesh, with the ions' part from the harmonic modes at Γ. One soft mode can dominate that part in a cell, so these are medians over every cell.", "known_error": "These weren't themselves checked against measurements. In 356 oxide cells both constants were a median 2% above those of a method in VASP, whose static constant erred by about 25% against measured oxides. That one was 1.6 to 1.8 times too high for five of nine films with much La or Zr, and only 0.4 to 0.6 of the four highest measured constants, those of Nb₂O₅, SrTa₂O₆, LaLuO₃ and a bismuth borate.", "electronic_dielectric_constant": 4.4, "static_dielectric_constant": 19.9, "mean_born_charges_e": {"Hf": 5.0, "O": -2.5, "Zr": 5.15}}, "notes_on_the_results": {"remarks": ["1 of the 6 melts showed Bragg peaks at first, and ended amorphous only when cooled again, faster."]}, "run_times": ["r²SCAN+rVV10 relaxation, perturbation theory with a field and Allen–Feldman sums in our DFT code, 6 runs (99 to 102 atoms): 796 to 1,107 s each on 16 vCPUs (AMD EPYC)."]}